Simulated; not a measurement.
{"series": "Ions by the loss of X from NiFX, in the gas", "what_changes": "the ligand X", "about": "These values are gathered from the members' own records, and the series may have further members that aren't given here. A pair of members is compared in the methods that have both. The methods disagree on it if two put it in opposite orders, each by more than any stated margin, and it's otherwise too close to tell if one is within that margin. Signs are counted likewise. A percentage is null where the mean size is within the margin. Agreement between methods doesn't show that they're right.", "quantities": [{"quantity": "the threshold at 0 K of dissociative attachment, with the electron on what is lost, in eV", "methods_and_checks": ["A threshold is the least energy that an electron has to bring for the parts at rest, with no barrier or resonance calculated, and a negative one means that the step gives out energy. Single points in PySCF, in a triple-zeta basis with diffuse functions (quadruple zeta for CCSD(T)), on ωB97X-D3(BJ) structures, with a shared spin–orbit shift and, unless the value is vertical, zero-point energy. A member may never have been made. Each ion has the lowest form that any start reached. Other isomers weren't searched for, and may lie lower. Thresholds of attachment aren't checked against measurements."], "members": [{"member": "e⁻ + NiCpF → NiF + Cp⁻ (X = Cp)", "note": "ωB97M-V is 0.44 eV from CCSD(T) for this value, so the main value is unsure. In r²SCAN-D4, NiF slid away from the electronic state that it started in.", "ωB97M-V": 1.78, "PBE0-D3(BJ)": 1.98, "r²SCAN-D4": 2.22, "B2GP-PLYP-D3(BJ)": 1.37, "CCSD(T)": 2.22}, {"member": "e⁻ + Ni(MeCp)F → NiF + MeCp⁻ (X = MeCp, methylcyclopentadienyl)", "note": "ωB97M-V is 0.45 eV from CCSD(T) for this value, so the main value is unsure. In r²SCAN-D4, NiF slid away from the electronic state that it started in.", "ωB97M-V": 1.88, "PBE0-D3(BJ)": 2.09, "r²SCAN-D4": 2.33, "B2GP-PLYP-D3(BJ)": 1.46, "CCSD(T)": 2.33}, {"member": "e⁻ + Ni(EtCp)F → NiF + EtCp⁻ (X = EtCp, ethylcyclopentadienyl)", "note": "In r²SCAN-D4, NiF slid away from the electronic state that it started in.", "ωB97M-V": 1.84, "PBE0-D3(BJ)": 2.04, "r²SCAN-D4": 2.28, "B2GP-PLYP-D3(BJ)": 1.41}, {"member": "e⁻ + NiHF → NiF + H⁻ (X = H)", "note": "In r²SCAN-D4, NiF slid away from the electronic state that it started in.", "ωB97M-V": 1.99, "PBE0-D3(BJ)": 2.23, "r²SCAN-D4": 2.29, "B2GP-PLYP-D3(BJ)": 1.84, "CCSD(T)": 2.06}, {"member": "e⁻ + NiF2 → NiF + F⁻ (X = F)", "note": "In r²SCAN-D4, NiF slid away from the electronic state that it started in.", "ωB97M-V": 1.68, "PBE0-D3(BJ)": 1.87, "r²SCAN-D4": 2.08, "B2GP-PLYP-D3(BJ)": 1.34, "CCSD(T)": 1.88}, {"member": "e⁻ + NiFCl → NiF + Cl⁻ (X = Cl)", "note": "In r²SCAN-D4, NiF slid away from the electronic state that it started in.", "ωB97M-V": 0.54, "PBE0-D3(BJ)": 0.77, "r²SCAN-D4": 0.95, "B2GP-PLYP-D3(BJ)": 0.21, "CCSD(T)": 0.67}, {"member": "e⁻ + NiF(OH) → NiF + OH⁻ (X = OH, hydroxo)", "note": "In r²SCAN-D4, NiF slid away from the electronic state that it started in.", "ωB97M-V": 2.34, "PBE0-D3(BJ)": 2.57, "r²SCAN-D4": 2.74, "B2GP-PLYP-D3(BJ)": 1.95, "CCSD(T)": 2.45}, {"member": "e⁻ + NiF(acac) → NiF + acac⁻ (X = acac, acetylacetonato)", "note": "In r²SCAN-D4, NiF slid away from the electronic state that it started in.", "ωB97M-V": 1.48, "PBE0-D3(BJ)": 1.67, "r²SCAN-D4": 1.83, "B2GP-PLYP-D3(BJ)": 1.21}, {"member": "e⁻ + NiF(iPr-amd) → NiF + iPr-amd⁻ (X = iPr-amd, N,N'-diisopropylacetamidinato)", "note": "In r²SCAN-D4, NiF slid away from the electronic state that it started in.", "ωB97M-V": 1.95, "PBE0-D3(BJ)": 2.2, "r²SCAN-D4": 2.33, "B2GP-PLYP-D3(BJ)": 1.7}, {"member": "e⁻ + NiF(dmap) → NiF + dmap⁻ (X = dmap, 1-dimethylamino-2-propoxo)", "note": "In r²SCAN-D4, NiF slid away from the electronic state that it started in.", "ωB97M-V": 2.75, "PBE0-D3(BJ)": 2.92, "r²SCAN-D4": 3.11, "B2GP-PLYP-D3(BJ)": 2.5}, {"member": "e⁻ + NiF(dmamp) → NiF + dmamp⁻ (X = dmamp, 1-dimethylamino-2-methyl-2-propoxo)", "note": "In r²SCAN-D4, NiF slid away from the electronic state that it started in.", "ωB97M-V": 2.61, "PBE0-D3(BJ)": 2.8, "r²SCAN-D4": 2.99, "B2GP-PLYP-D3(BJ)": 2.38}], "agreement": {"margin": 0.05, "all methods": {"on_each_member's_sign": {"agree": 11, "disagree": 0}, "on_each_pair's_order": {"agree": 46, "disagree": 2, "too_close_to_tell": 7}}, "PBE0-D3(BJ) against ωB97M-V": {"on_each_member's_sign": {"agree": 11, "disagree": 0}, "on_each_pair's_order": {"agree": 53, "disagree": 0, "too_close_to_tell": 2}, "mean_difference": 0.209, "mean_absolute_difference_as_percent_of_the_mean_size": 11.0, "mean_absolute_difference_in_changes_between_members_as_percent_of_their_mean_size": 4.5}, "r²SCAN-D4 against ωB97M-V": {"on_each_member's_sign": {"agree": 11, "disagree": 0}, "on_each_pair's_order": {"agree": 49, "disagree": 0, "too_close_to_tell": 6}, "mean_difference": 0.392, "mean_absolute_difference_as_percent_of_the_mean_size": 20.7, "mean_absolute_difference_in_changes_between_members_as_percent_of_their_mean_size": 7.9}, "B2GP-PLYP-D3(BJ) against ωB97M-V": {"on_each_member's_sign": {"agree": 11, "disagree": 0}, "on_each_pair's_order": {"agree": 51, "disagree": 0, "too_close_to_tell": 4}, "mean_difference": -0.315, "mean_absolute_difference_as_percent_of_the_mean_size": 16.7, "mean_absolute_difference_in_changes_between_members_as_percent_of_their_mean_size": 16.5}, "CCSD(T) against ωB97M-V": {"on_each_member's_sign": {"agree": 6, "disagree": 0}, "on_each_pair's_order": {"agree": 13, "disagree": 2}, "mean_difference": 0.233, "mean_absolute_difference_as_percent_of_the_mean_size": 13.7, "mean_absolute_difference_in_changes_between_members_as_percent_of_their_mean_size": 29.5}}}, {"quantity": "the threshold at 0 K of dissociative ionisation, in eV", "methods_and_checks": ["A threshold is the least energy that an electron has to bring for the parts at rest, with no barrier or resonance calculated, and a negative one means that the step gives out energy. Single points in PySCF, in a triple-zeta basis with diffuse functions (quadruple zeta for CCSD(T)), on ωB97X-D3(BJ) structures, with a shared spin–orbit shift and, unless the value is vertical, zero-point energy. A member may never have been made. Each ion has the lowest form that any start reached. Other isomers weren't searched for, and may lie lower. The check that follows covers only the members that are marked as within it. On 16 measured thresholds of dissociative ionisation (of halomethanes, three hydrides and three carbonyls), ωB97M-V is off by a mean of 0.25 eV (2.1%), which passes the limit of 3% that was set beforehand, as do its trends."], "members": [{"member": "e⁻ + NiCpF → NiF⁺ + Cp + 2 e⁻ (X = Cp)", "note": "ωB97M-V is 0.48 eV from CCSD(T) for this value, so the main value is unsure.", "ωB97M-V": 12.78, "PBE0-D3(BJ)": 12.81, "r²SCAN-D4": 13.06, "B2GP-PLYP-D3(BJ)": 12.81, "CCSD(T)": 13.26}, {"member": "e⁻ + Ni(MeCp)F → NiF⁺ + MeCp + 2 e⁻ (X = MeCp, methylcyclopentadienyl)", "note": "ωB97M-V is 0.51 eV from CCSD(T) for this value, so the main value is unsure.", "ωB97M-V": 12.71, "PBE0-D3(BJ)": 12.74, "r²SCAN-D4": 12.99, "B2GP-PLYP-D3(BJ)": 12.72, "CCSD(T)": 13.21}, {"member": "e⁻ + Ni(EtCp)F → NiF⁺ + EtCp + 2 e⁻ (X = EtCp, ethylcyclopentadienyl)", "ωB97M-V": 12.73, "PBE0-D3(BJ)": 12.75, "r²SCAN-D4": 13.01, "B2GP-PLYP-D3(BJ)": 12.74}, {"member": "e⁻ + NiHF → NiF⁺ + H + 2 e⁻ (X = H)", "ωB97M-V": 11.98, "PBE0-D3(BJ)": 11.92, "r²SCAN-D4": 12.12, "B2GP-PLYP-D3(BJ)": 11.96, "CCSD(T)": 12.01}, {"member": "e⁻ + NiF2 → NiF⁺ + F + 2 e⁻ (X = F)", "ωB97M-V": 14.24, "PBE0-D3(BJ)": 14.19, "r²SCAN-D4": 14.52, "B2GP-PLYP-D3(BJ)": 14.29, "CCSD(T)": 14.45}, {"member": "e⁻ + NiFCl → NiF⁺ + Cl + 2 e⁻ (X = Cl)", "ωB97M-V": 13.35, "PBE0-D3(BJ)": 13.39, "r²SCAN-D4": 13.68, "B2GP-PLYP-D3(BJ)": 13.33, "CCSD(T)": 13.42}, {"member": "e⁻ + NiF(OH) → NiF⁺ + OH + 2 e⁻ (X = OH, hydroxo)", "ωB97M-V": 13.27, "PBE0-D3(BJ)": 13.25, "r²SCAN-D4": 13.51, "B2GP-PLYP-D3(BJ)": 13.29, "CCSD(T)": 13.45}, {"member": "e⁻ + NiF(acac) → NiF⁺ + acac + 2 e⁻ (X = acac, acetylacetonato)", "ωB97M-V": 13.41, "PBE0-D3(BJ)": 13.46, "r²SCAN-D4": 13.69, "B2GP-PLYP-D3(BJ)": 13.63}, {"member": "e⁻ + NiF(iPr-amd) → NiF⁺ + iPr-amd + 2 e⁻ (X = iPr-amd, N,N'-diisopropylacetamidinato)", "ωB97M-V": 13.07, "PBE0-D3(BJ)": 13.08, "r²SCAN-D4": 13.27, "B2GP-PLYP-D3(BJ)": 13.29}, {"member": "e⁻ + NiF(dmap) → NiF⁺ + dmap + 2 e⁻ (X = dmap, 1-dimethylamino-2-propoxo)", "ωB97M-V": 13.77, "PBE0-D3(BJ)": 13.64, "r²SCAN-D4": 13.83, "B2GP-PLYP-D3(BJ)": 14.0}, {"member": "e⁻ + NiF(dmamp) → NiF⁺ + dmamp + 2 e⁻ (X = dmamp, 1-dimethylamino-2-methyl-2-propoxo)", "ωB97M-V": 13.77, "PBE0-D3(BJ)": 13.64, "r²SCAN-D4": 13.83, "B2GP-PLYP-D3(BJ)": 14.01}], "agreement": {"margin": 0.05, "all methods": {"on_each_member's_sign": {"agree": 11, "disagree": 0}, "on_each_pair's_order": {"agree": 47, "disagree": 0, "too_close_to_tell": 8}}, "PBE0-D3(BJ) against ωB97M-V": {"on_each_member's_sign": {"agree": 11, "disagree": 0}, "on_each_pair's_order": {"agree": 52, "disagree": 0, "too_close_to_tell": 3}, "mean_difference": -0.0191, "mean_absolute_difference_as_percent_of_the_mean_size": 0.4, "mean_absolute_difference_in_changes_between_members_as_percent_of_their_mean_size": 10.1}, "r²SCAN-D4 against ωB97M-V": {"on_each_member's_sign": {"agree": 11, "disagree": 0}, "on_each_pair's_order": {"agree": 51, "disagree": 0, "too_close_to_tell": 4}, "mean_difference": 0.221, "mean_absolute_difference_as_percent_of_the_mean_size": 1.7, "mean_absolute_difference_in_changes_between_members_as_percent_of_their_mean_size": 14.1}, "B2GP-PLYP-D3(BJ) against ωB97M-V": {"on_each_member's_sign": {"agree": 11, "disagree": 0}, "on_each_pair's_order": {"agree": 49, "disagree": 0, "too_close_to_tell": 6}, "mean_difference": 0.09, "mean_absolute_difference_as_percent_of_the_mean_size": 0.7, "mean_absolute_difference_in_changes_between_members_as_percent_of_their_mean_size": 16.7}, "CCSD(T) against ωB97M-V": {"on_each_member's_sign": {"agree": 6, "disagree": 0}, "on_each_pair's_order": {"agree": 13, "disagree": 0, "too_close_to_tell": 2}, "mean_difference": 0.245, "mean_absolute_difference_as_percent_of_the_mean_size": 1.9, "mean_absolute_difference_in_changes_between_members_as_percent_of_their_mean_size": 26.3}}}, {"quantity": "the threshold at 0 K of dissociative attachment, with the electron on what remains, in eV", "methods_and_checks": ["A threshold is the least energy that an electron has to bring for the parts at rest, with no barrier or resonance calculated, and a negative one means that the step gives out energy. Single points in PySCF, in a triple-zeta basis with diffuse functions (quadruple zeta for CCSD(T)), on ωB97X-D3(BJ) structures, with a shared spin–orbit shift and, unless the value is vertical, zero-point energy. A member may never have been made. Each ion has the lowest form that any start reached. Other isomers weren't searched for, and may lie lower. Thresholds of attachment aren't checked against measurements."], "members": [{"member": "e⁻ + NiCpF → NiF⁻ + Cp (X = Cp)", "note": "The methods disagree on the spin of NiF⁻: the singlet is lower in B2GP-PLYP-D3(BJ), by up to 0.20 eV. The relaxed NiF⁻ is taken as the triplet in every method. ωB97M-V is 0.50 eV from CCSD(T) for this value, so the main value is unsure. Its own record has more doubts.", "ωB97M-V": 2.13, "PBE0-D3(BJ)": 2.19, "r²SCAN-D4": 2.27, "B2GP-PLYP-D3(BJ)": 2.24, "CCSD(T)": 2.63}, {"member": "e⁻ + Ni(MeCp)F → NiF⁻ + MeCp (X = MeCp, methylcyclopentadienyl)", "note": "The methods disagree on the spin of NiF⁻: the singlet is lower in B2GP-PLYP-D3(BJ), by up to 0.20 eV. The relaxed NiF⁻ is taken as the triplet in every method. ωB97M-V is 0.53 eV from CCSD(T) for this value, so the main value is unsure. Its own record has more doubts.", "ωB97M-V": 2.06, "PBE0-D3(BJ)": 2.11, "r²SCAN-D4": 2.2, "B2GP-PLYP-D3(BJ)": 2.15, "CCSD(T)": 2.58}, {"member": "e⁻ + Ni(EtCp)F → NiF⁻ + EtCp (X = EtCp, ethylcyclopentadienyl)", "note": "The methods disagree on the spin of NiF⁻: the singlet is lower in B2GP-PLYP-D3(BJ), by up to 0.20 eV. The relaxed NiF⁻ is taken as the triplet in every method. In ωB97M-V, NiF⁻ slid away from the electronic state that it started in.", "ωB97M-V": 2.08, "PBE0-D3(BJ)": 2.13, "r²SCAN-D4": 2.22, "B2GP-PLYP-D3(BJ)": 2.17}, {"member": "e⁻ + NiHF → NiF⁻ + H (X = H)", "note": "The methods disagree on the spin of NiF⁻: the singlet is lower in B2GP-PLYP-D3(BJ), by up to 0.20 eV. The relaxed NiF⁻ is taken as the triplet in every method. In ωB97M-V and CCSD(T), NiF⁻ slid away from the electronic state that it started in.", "ωB97M-V": 1.33, "PBE0-D3(BJ)": 1.29, "r²SCAN-D4": 1.33, "B2GP-PLYP-D3(BJ)": 1.39, "CCSD(T)": 1.38}, {"member": "e⁻ + NiF2 → NiF⁻ + F (X = F)", "note": "The methods disagree on the spin of NiF⁻: the singlet is lower in B2GP-PLYP-D3(BJ), by up to 0.20 eV. The relaxed NiF⁻ is taken as the triplet in every method. In ωB97M-V and CCSD(T), NiF⁻ slid away from the electronic state that it started in.", "ωB97M-V": 3.59, "PBE0-D3(BJ)": 3.57, "r²SCAN-D4": 3.73, "B2GP-PLYP-D3(BJ)": 3.73, "CCSD(T)": 3.82}, {"member": "e⁻ + NiFCl → NiF⁻ + Cl (X = Cl)", "note": "The methods disagree on the spin of NiF⁻: the singlet is lower in B2GP-PLYP-D3(BJ), by up to 0.20 eV. The relaxed NiF⁻ is taken as the triplet in every method. In ωB97M-V and CCSD(T), NiF⁻ slid away from the electronic state that it started in.", "ωB97M-V": 2.7, "PBE0-D3(BJ)": 2.76, "r²SCAN-D4": 2.88, "B2GP-PLYP-D3(BJ)": 2.76, "CCSD(T)": 2.79}, {"member": "e⁻ + NiF(OH) → NiF⁻ + OH (X = OH, hydroxo)", "note": "The methods disagree on the spin of NiF⁻: the singlet is lower in B2GP-PLYP-D3(BJ), by up to 0.20 eV. The relaxed NiF⁻ is taken as the triplet in every method. In ωB97M-V and CCSD(T), NiF⁻ slid away from the electronic state that it started in.", "ωB97M-V": 2.61, "PBE0-D3(BJ)": 2.63, "r²SCAN-D4": 2.72, "B2GP-PLYP-D3(BJ)": 2.72, "CCSD(T)": 2.82}, {"member": "e⁻ + NiF(acac) → NiF⁻ + acac (X = acac, acetylacetonato)", "note": "The methods disagree on the spin of NiF⁻: the singlet is lower in B2GP-PLYP-D3(BJ), by up to 0.20 eV. The relaxed NiF⁻ is taken as the triplet in every method. In ωB97M-V, NiF⁻ slid away from the electronic state that it started in.", "ωB97M-V": 2.76, "PBE0-D3(BJ)": 2.83, "r²SCAN-D4": 2.9, "B2GP-PLYP-D3(BJ)": 3.06}, {"member": "e⁻ + NiF(iPr-amd) → NiF⁻ + iPr-amd (X = iPr-amd, N,N'-diisopropylacetamidinato)", "note": "The methods disagree on the spin of NiF⁻: the singlet is lower in B2GP-PLYP-D3(BJ), by up to 0.20 eV. The relaxed NiF⁻ is taken as the triplet in every method. In ωB97M-V, NiF⁻ slid away from the electronic state that it started in.", "ωB97M-V": 2.41, "PBE0-D3(BJ)": 2.46, "r²SCAN-D4": 2.48, "B2GP-PLYP-D3(BJ)": 2.72}, {"member": "e⁻ + NiF(dmap) → NiF⁻ + dmap (X = dmap, 1-dimethylamino-2-propoxo)", "note": "The methods disagree on the spin of NiF⁻: the singlet is lower in B2GP-PLYP-D3(BJ), by up to 0.20 eV. The relaxed NiF⁻ is taken as the triplet in every method. In ωB97M-V, NiF⁻ slid away from the electronic state that it started in.", "ωB97M-V": 3.11, "PBE0-D3(BJ)": 3.02, "r²SCAN-D4": 3.04, "B2GP-PLYP-D3(BJ)": 3.43}, {"member": "e⁻ + NiF(dmamp) → NiF⁻ + dmamp (X = dmamp, 1-dimethylamino-2-methyl-2-propoxo)", "note": "The methods disagree on the spin of NiF⁻: the singlet is lower in B2GP-PLYP-D3(BJ), by up to 0.20 eV. The relaxed NiF⁻ is taken as the triplet in every method. In ωB97M-V, NiF⁻ slid away from the electronic state that it started in.", "ωB97M-V": 3.12, "PBE0-D3(BJ)": 3.02, "r²SCAN-D4": 3.04, "B2GP-PLYP-D3(BJ)": 3.45}], "agreement": {"margin": 0.05, "all methods": {"on_each_member's_sign": {"agree": 11, "disagree": 0}, "on_each_pair's_order": {"agree": 47, "disagree": 0, "too_close_to_tell": 8}}, "PBE0-D3(BJ) against ωB97M-V": {"on_each_member's_sign": {"agree": 11, "disagree": 0}, "on_each_pair's_order": {"agree": 52, "disagree": 0, "too_close_to_tell": 3}, "mean_difference": 0.01, "mean_absolute_difference_as_percent_of_the_mean_size": 2.2, "mean_absolute_difference_in_changes_between_members_as_percent_of_their_mean_size": 9.5}, "r²SCAN-D4 against ωB97M-V": {"on_each_member's_sign": {"agree": 11, "disagree": 0}, "on_each_pair's_order": {"agree": 51, "disagree": 0, "too_close_to_tell": 4}, "mean_difference": 0.0827, "mean_absolute_difference_as_percent_of_the_mean_size": 4.3, "mean_absolute_difference_in_changes_between_members_as_percent_of_their_mean_size": 13.5}, "B2GP-PLYP-D3(BJ) against ωB97M-V": {"on_each_member's_sign": {"agree": 11, "disagree": 0}, "on_each_pair's_order": {"agree": 49, "disagree": 0, "too_close_to_tell": 6}, "mean_difference": 0.175, "mean_absolute_difference_as_percent_of_the_mean_size": 6.9, "mean_absolute_difference_in_changes_between_members_as_percent_of_their_mean_size": 17.3}, "CCSD(T) against ωB97M-V": {"on_each_member's_sign": {"agree": 6, "disagree": 0}, "on_each_pair's_order": {"agree": 13, "disagree": 0, "too_close_to_tell": 2}, "mean_difference": 0.267, "mean_absolute_difference_as_percent_of_the_mean_size": 11.1, "mean_absolute_difference_in_changes_between_members_as_percent_of_their_mean_size": 26.3}}}]}